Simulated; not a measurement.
{"formula": "Fe3Al", "space_group": "Fm-3m", "property": "relaxed structure and ground state", "method": {"name": "rev-vdW-DF2", "program": "VASP 6.6.1", "in_general": "The crystal is relaxed with density functional theory in VASP, a plane-wave PAW code, using rev-vdW-DF2, a nonlocal van der Waals functional, with spin. DFT starts from a learned potential's guess (PET-MAD or PET-OMat) where that lies near the starting structure, and from the starting structure too where the guess goes far. A few collinear magnetic orders are tried wherever a moment survives, and the relaxation keeps the starting symmetry unless such an order lowers it. All this is at 0 K, for perfectly ordered crystals, without zero-point energy, spin–orbit coupling or a Hubbard U. VASP gives the energies, forces and stresses, and our own optimiser moves the atoms and the cell, with the stress corrected for the finite cutoff.", "caveats": ["This functional's exchange is a GGA's, which makes a magnetic insulator's gap far too narrow, or closes it. In our test rev-vdW-DF2 gave NiCl₂ 1.0 eV, where HSE06 gave 4.2."]}, "notes": ["This functional's exchange is a GGA's, which makes a magnetic insulator's gap far too narrow, or closes it. In our test rev-vdW-DF2 gave NiCl₂ 1.0 eV, where HSE06 gave 4.2."], "values": {"volume_Å3_per_atom": 11.58, "density_g_per_cm3": 6.97, "formation_energy_eV_per_atom": -0.189, "band_gap_eV": 0.0, "magnetic_order": "ferromagnetic", "net_spin_moment_μB_per_formula_unit": 5.87, "largest_atomic_spin_moment_μB": 2.38}, "structure": {"cell": {"a": 5.701}, "sites": [["Fe", "4a", 0, 0, 0], ["Fe", "8c", 0.25, 0.25, 0.25], ["Al", "4b", 0.5, 0.5, 0.5]], "relaxed_in": "rev-vdW-DF2", "starting_structure": "a calculated one from the Materials Project", "before_relaxation": {"space_group": "Fm-3m", "cell": {"a": 5.774}, "sites": [["Fe", "4a", 0, 0, 0], ["Fe", "8c", 0.25, 0.25, 0.25], ["Al", "4b", 0.5, 0.5, 0.5]]}}, "notes_on_the_results": {"notes": ["Relaxed Fe₃Al: space group Fm-3m, 4 atoms in the primitive cell, 11.58 Å³ per atom, 6.97 g/cm³", "Neighbours: Fe1 has 8 Fe at 2.47 Å and 6 Al at 2.85 Å. Fe2 has 4 Al at 2.47 Å and 10 Fe (4 at 2.47 and 6 at 2.85 Å). Al has 14 Fe (8 at 2.47 and 6 at 2.85 Å).", "Formation energy: −0.189 eV per atom, from ferromagnetic bcc Fe (space group Im-3m) and fcc Al (space group Fm-3m).", "Magnetism: ferromagnetic, with a net moment of 5.87 μB per formula unit (μ₀M = 1.477 T). The moments within atomic spheres, whose radii are about 0.4 of each atom's shortest bond and so grow with it, are Fe1 2.38, Fe2 1.86, Al −0.08 μB.", "This is the lowest state found from 14 collinear starts. On the structure relaxed from parallel spins, rougher runs with fewer k-points give the states these energies in meV per Fe, by the share of pairs that are opposed: parallel, 0; 1/4 of Fe1–Fe2 at 2.47 Å, half of Fe2–Fe2 at 2.85 Å and half of Fe1–Fe1 at 4.03 Å, +47; 1/4 of Fe1–Fe2 at 2.47 Å, 1/3 of Fe2–Fe2 at 2.85 Å and half of Fe1–Fe1 at 4.03 Å, +64. With each relaxed and with the full k-points, the best other state lies 39 meV per Fe higher. The list leaves out further states, from +97 up.", "Band gap (rev-vdW-DF2): none, so it is a metal. The density of states at the Fermi level, averaged over about 0.1 eV, is 0.74 per eV per atom. Its spin polarisation is 50%, in favour of the minority spin."]}, "run_times": {"this_calculation": ["VASP, rev-vdW-DF2 single point, 17 runs: from 16 s (4 atoms, 5×5×5 k-mesh, spin-polarised, light settings) to 9.8 min (4 atoms, 432 k-points, spin-polarised, light settings) on 16 vCPUs, summing to 45 min.", "VASP, rev-vdW-DF2 single point, 2 runs (16 atoms, spin-polarised): 5.4 min (128 k-points, light settings) and 8.7 min (240 k-points) on 32 vCPUs.", "The learned potential PET-OMat, finite-difference Hessian to precondition DFT's relaxation, 4 runs: from 7 s (4 atoms) to 10 s (16 atoms) on 4 vCPUs (Intel Xeon), summing to 34 s.", "VASP, rev-vdW-DF2 relaxation, 4 runs (spin-polarised): from 68 s (4 atoms, 432 k-points, 3 steps) to 6.7 min (8 atoms, 242 k-points, 4 steps) on 16 vCPUs, summing to 15 min.", "VASP, rev-vdW-DF2 relaxation (16 atoms, 108 k-points, spin-polarised, 6 steps): 18 min on 32 vCPUs (Intel Xeon).", "VASP, rev-vdW-DF2 single point with band energies (4 atoms, 13×13×13 k-mesh, bands at 96 k-points, spin-polarised): 84 s on 16 vCPUs (Intel Xeon).", "Together these used 34 vCPU-hours."]}}